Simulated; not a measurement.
{"formula": "CsLi2BrCl2", "space_group": "Cmcm", "property": "spin–orbit splittings at the band edges", "method": {"name": "r²SCAN with spin–orbit coupling", "program": "dft", "known_error": "In our tests on 11 semiconductors with no atom heavier than tellurium, r²SCAN's split-off energies were typically 5% under the measured ones (in Carrier and Wei, arXiv:cond-mat/0403409), while its gaps are usually too narrow, and its spin splittings have had only one test against measurement (Sakano et al., arXiv:1205.3005)."}, "notes": ["The bands, and so the gap, were made self-consistent with spin–orbit coupling, with no atom moved.", "The crystal has an inversion, which with time reversal keeps every level twofold, so no band's spins are split.", "The remaining notes are on the crystal's structure and ground state.", "The gap of a halide in r²SCAN+rVV10 is typically 25 to 35% too narrow, by our tests."], "values": {"r²SCAN_gap_without_the_coupling_eV": 5.9, "r²SCAN_gap_with_the_coupling_eV": 5.84, "valence_top_at": "Γ", "conduction_bottom_at": "Γ", "valence_spin_splitting_meV": 0, "valence_spin_splitting_coefficient_α_eV_Å": 0, "conduction_spin_splitting_meV": 0, "conduction_spin_splitting_coefficient_α_eV_Å": 0}, "structure": {"cell": {"a": 9.53, "b": 11.634, "c": 5.864}, "sites": [["Cs", "4c", 0, 0.1742, 0.25], ["Li", "8e", 0.3344, 0, 0], ["Br", "4c", 0, 0.615, 0.25], ["Cl", "8g", 0.2093, 0.892, 0.25]], "relaxed_in": "r²SCAN+rVV10", "starting_structure": "a calculated one from the Alexandria database"}, "ground_state": {"method": "r²SCAN+rVV10", "program": "dft", "energy_above_hull_meV_per_atom": 47, "magnetic_order": "none"}, "notes_on_the_results": {"notes": ["Without the coupling, neither edge is a threefold level that lies clear of the other bands, so no split-off energy is given.", "The remaining notes are on the crystal's structure and ground state.", "The crystal's relaxation began in space group P2_1/m with 12 atoms in the primitive cell, and ended within 0.03 Å of the higher symmetry of space group Cmcm."]}, "run_times": {"this_property": ["r²SCAN single point, 2 runs (12 atoms): 4 s (32 k-points) and 14 s (120 k-points) on 4 vCPUs.", "r²SCAN single point with band energies (12 atoms, 32 k-points, bands at 91 k-points): 6 s on 16 vCPUs (Intel Xeon).", "r²SCAN single point with band energies (12 atoms, 32 k-points, bands at 13 k-points): 5 s on 4 vCPUs (AMD EPYC).", "r²SCAN+SOC single point with band energies (12 atoms, 32 k-points, with a search for the band edges over many further k-points): 13 s on 16 vCPUs (Intel Xeon).", "Together these used 6.6 vCPU-minutes."]}}